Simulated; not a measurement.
{"formula": "NaLiTb2Se4", "space_group": "Imma", "property": "effective masses", "method": {"name": "r²SCAN without spin–orbit coupling or phonons, as the bare bands' conductivity masses, averaged over each edge's carriers at 300 K", "program": "Our DFT code and BoltzTraP2 26.3.1", "known_error": "We have no test with 4f electrons in the core, and in our tests against HSE06 with spin–orbit coupling, r²SCAN's mean masses were 8% off for the electrons of 12 semiconductors and 13% off for the holes of nine, which were mostly too light."}, "notes": ["A carrier's mass is the harmonic mean over directions.", "The distance to the next band is the least at one k-point, among the states within 0.1 eV of the edge.", "Real 4f levels, which are left out, can lie within the gap, and then take the place of a band edge.", "The remaining notes are on the crystal's structure and ground state.", "Tb is calculated as trivalent, with its 4f electrons held in the core, so their moment and levels are left out. Its PAW file is pslibrary's, regenerated with an added f projector that was set by agreement with VASP.", "The gap in r²SCAN is typically 20 to 30% too narrow, by our tests."], "structure": {"cell": {"a": 8.192, "b": 8.258, "c": 11.638}, "sites": [["Na", "4c", 0.25, 0.25, 0.25], ["Li", "4a", 0, 0, 0], ["Tb", "4b", 0, 0, 0.5], ["Tb", "4d", 0.25, 0.25, 0.75], ["Se", "8h", 0, 0.0084, 0.7479], ["Se", "8i", 0.2469, 0.25, 0.5039]], "relaxed_in": "r²SCAN", "starting_structure": "a calculated one from the Alexandria database"}, "values": {"electron_mass_mₑ": 0.47, "electron_masses_by_direction_mₑ": {"along b": 0.46, "along a": 0.47, "along c": 0.47}, "electron_density_of_states_mass_mₑ": 0.69, "effective_density_of_conduction_states_at_300_K_per_cm3": 1.4e+19, "conduction_bottom_at": "Γ", "distance_to_the_next_conduction_band_eV": 0.0, "hole_mass_mₑ": 1.0, "hole_masses_by_direction_mₑ": {"along a": 0.79, "along c": 1.1, "along b": 1.4}, "hole_density_of_states_mass_mₑ": 1.8, "effective_density_of_valence_states_at_300_K_per_cm3": 6e+19, "valence_top_at": "Γ", "distance_to_the_next_valence_band_eV": 0.0}, "ground_state": {"method": "r²SCAN", "program": "our DFT code", "energy_above_hull_meV_per_atom": 8, "magnetic_order_without_4f_moments": "none"}, "notes_on_the_results": {"notes": ["Two bands meet at the conduction bottom, to within 5 meV."]}, "run_times": {"this_property": ["Our DFT code, r²SCAN single point with band energies (16 atoms, 3×3×3 k-mesh, bands at 27 k-points): 48 s on 4 vCPUs (Intel Xeon).", "Our DFT code, r²SCAN single point with band energies, 5 runs (16 atoms, 3×3×3 k-mesh): from 24 s (bands at 159 k-points) to 39 s (bands at 320 k-points) on 16 vCPUs (Intel Xeon), summing to 2.6 min.", "BoltzTraP2, band interpolation and Boltzmann transport (16 atoms, 6 bands, 575 irreducible k-points): 10 s on 4 vCPUs (Intel Xeon).", "Together these used 46 vCPU-minutes."]}}